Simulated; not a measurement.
{"formula": "VCr2Mn", "space_group": "Immm", "property": "magnetic ordering temperature, exchange couplings and magnons", "method": {"name": "r²SCAN linear response, with a classical Monte Carlo", "program": "The DFT code and UppASD 6.0.2"}, "notes": ["The spins are turned slightly, with all the electrons free to relax, and the energy is mapped on E = −Σ J e·e over pairs of unit vectors, so a positive J favours parallel spins.", "The Curie–Weiss temperature is much rougher than an ordering temperature, and can have the wrong sign where couplings compete.", "A coupling's neighbours are the number of such pairs that an atom of its first site has, on average.", "The remaining notes are on the crystal's structure and ground state.", "r²SCAN puts the magnetic metals Cr, Fe and Co too low in energy beside many of their compounds, so one that has been made can seem unstable, most of all where that element is among its competing phases.", "r²SCAN can give a metal moments that are too large, or that the real one lacks, and can choose the wrong order."], "caution": "Some of these results are doubtful; see the notes after them.", "values": {"neel_temperature_K": 3110, "mean_field_temperature_K": 4190, "curie_weiss_temperature_K": -6740, "model_keeps_the_order": true, "magnon_bandwidth_meV": 930, "fastest_magnon_speed_km_per_s": 220, "mean_spins_with_what_they_induce_μB": {"V": 2.15, "Cr": 2.62, "Mn": 2.93}, "chief_couplings": [{"pair": "V–Cr", "distance_Å": 2.56, "neighbours": 4, "spins": "opposed", "J_meV": -161.9}, {"pair": "V–Cr", "distance_Å": 2.99, "neighbours": 4, "spins": "parallel", "J_meV": -29.1}, {"pair": "V–Cr", "distance_Å": 4.23, "neighbours": 8, "spins": "parallel", "J_meV": -10.9}, {"pair": "V–Mn", "distance_Å": 2.57, "neighbours": 4, "spins": "opposed", "J_meV": -165.1}, {"pair": "Cr–Cr", "distance_Å": 2.57, "neighbours": 4, "spins": "opposed", "J_meV": -177.0}, {"pair": "Cr–Mn", "distance_Å": 2.61, "neighbours": 2, "spins": "opposed", "J_meV": -130.0}, {"pair": "Cr–Mn", "distance_Å": 2.94, "neighbours": 2, "spins": "parallel", "J_meV": -18.3}, {"pair": "Mn–Mn", "distance_Å": 3.0, "neighbours": 2, "spins": "parallel", "J_meV": -42.6}]}, "structure": {"cell": {"a": 3, "b": 4.184, "c": 8.406}, "sites": [["V", "2a", 0, 0, 0], ["Cr", "4j", 0.5, 0, 0.2463], ["Mn", "2c", 0.5, 0.5, 0]], "relaxed_in": "r²SCAN", "starting_structure": "a calculated one from the Alexandria database"}, "ground_state": {"method": "r²SCAN", "program": "dft", "energy_above_hull_meV_per_atom": 28, "magnetic_order": "antiferromagnetic"}, "notes_on_the_results": {"notes": ["The state that began with all its spins parallel has lost its moments, and lies 205 meV per spin above this order in r²SCAN, which is far less than parallel spins do in the model. So its spins don't follow the model, and none of these values can be relied on.", "Its ordering temperature is far above any that has been measured, so it is probably much too high.", "In this calculation it is a metal.", "All of one atom's couplings add up to: V +1040, Cr +1120, Mn +1050 meV. In such a sum each counts as positive where it favours this order. The model fades them out between 12 and 24 Å, and each sum is of the faded ones, though the chief couplings are given whole. In the model, parallel spins lie 1430 meV per spin above this order, with the structure held.", "In the model this order is stable against every small turn, so no spiral, canting or other order lies lower.", "The magnons are from linear spin-wave theory without anisotropy. The higher magnons would be broadened by the electrons' spin flips.", "The response is on a k-mesh of 1,000 points, with a smearing of 0.1 eV.", "A metal's distant couplings converge slowly. In our test on 142 metals of up to 16 atoms, by the force theorem, a k-mesh 1.5 times as fine, with the couplings faded out by 36 Å, changed the mean-field temperature by a median 1%. It changed those stiffnesses and magnon speeds that we would give as values by a median 3%, and one in ten by over 14%, and it reversed the order's stability against small turns in 9 of the metals."]}, "run_times": {"this_property": ["r²SCAN single point (8 atoms, 140 k-points, spin-polarised, light settings): 8 s on 4 vCPUs (Intel Xeon).", "r²SCAN single point with exchange couplings (8 atoms, 1,000 k-points, spin-polarised): 9.9 min on 8 vCPUs (Intel Xeon).", "UppASD, classical Heisenberg Monte Carlo temperature scan with the model's ground state and spin waves (8 spins and 17,592 couplings per cell, supercells of some thousands of spins): 17 min on 4 vCPUs (AMD EPYC).", "Together these used 2.5 vCPU-hours."]}}